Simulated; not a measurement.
{"formula": "Nd2Cu2O5", "space_group": "Pbam", "property": "band gap", "method": {"name": "HSE06, without phonons or spin–orbit coupling", "program": "our DFT code", "known_error": "In our tests on nine magnetic oxides of copper, HSE06's gap was always wider than the measured one, by 1.4 eV on average."}, "notes": ["Whether the gap is direct is judged in the zone of the magnetic cell, which is twice as large as the crystal's primitive cell and folds its bands.", "Real 4f levels can lie within the gap, and absorb light below it.", "Excitations within a partly filled d shell can absorb light far below this gap.", "The remaining notes are on the crystal's structure and ground state.", "Nd is calculated as trivalent, with its 4f electrons held in the core, so their moment and levels are left out. Its PAW file is pslibrary's, regenerated with an added f projector that was set by agreement with VASP.", "r²SCAN can choose the wrong magnetic order, or give one to a crystal that really has none."], "structure": {"cell": {"a": 5.666, "b": 10.08, "c": 3.769}, "sites": [["Nd", "4g", 0.1505, 0.1491, 0], ["Cu", "4h", 0.1902, 0.4053, 0.5], ["O", "2b", 0, 0, 0.5], ["O", "4g", 0.2231, 0.3998, 0], ["O", "4h", 0.0857, 0.7067, 0.5]], "relaxed_in": "r²SCAN", "starting_structure": "a measured one from the Crystallography Open Database"}, "values": {"band_gap_eV": 3.21, "gap_type": "indirect", "least_direct_gap_eV": 3.35, "sizes_of_the_largest_moments_within_atomic_spheres_μB": {"Cu": 0.68}}, "ground_state": {"method": "r²SCAN", "program": "our DFT code", "energy_above_hull_meV_per_atom": 31, "band_gap_eV": 0.92, "magnetic_order_without_4f_moments": "antiferromagnetic"}, "notes_on_the_results": {"notes": ["The remaining notes are on the crystal's structure and ground state.", "Another structure of this formula, one from Alexandria in space group C2/m, lies 5 meV per atom below the crystal."]}, "run_times": {"this_property": ["Our DFT code, HSE06 single point with band energies (36 atoms, 16 k-points, bands at 7 k-points, spin-polarised): 22 min on 16 vCPUs (AMD EPYC)."]}}